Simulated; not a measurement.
{"formula": "TlAg(BF4)2", "space_group": "R-3", "property": "electric field gradients and quadrupole couplings", "method": {"name": "r²SCAN", "program": "our DFT code", "known_error": "In our tests on 74 crystals, 83 quadrupole couplings of various elements lay typically 10% from the measured ones, and within 25% four times in five, though small ones can be far off."}, "notes": ["The gradients are for atoms at rest. Vzz is the tensor's principal value of largest size. A coupling is the size of eQVzz/h, for the isotope's tabulated quadrupole moment Q (Stone, IAEA, INDC(NDS)-0833, 2021). A site's number counts its element's sites in the structure's order.", "Spin–orbit coupling is left out, which can move the gradients at and beside Tl. In our tests it moved some heavy elements' by next to nothing, and Bi's in Bi₂Se₃ by over half.", "We haven't compared a gradient at Tl with measurement, so the known error doesn't cover it.", "The remaining notes are on the crystal's structure and ground state.", "r²SCAN puts Cu's and Ag's filled d levels too high, so such a compound's gap is typically 1 to 2 eV too narrow, and can close.", "With spin–orbit coupling a gap in r²SCAN is usually too narrow, so it needn't be nearer the real one than the gap without."], "values": {"sites": {"Tl": {"Vzz_1e21_V_per_m2": 0.096, "asymmetry": 0.0}, "Ag": {"Vzz_1e21_V_per_m2": 0.191, "asymmetry": 0.0}, "B": {"Vzz_1e21_V_per_m2": 0.034, "asymmetry": 0.0, "Vzz_axis": "along c (towards a neighbouring F)", "isotope": "11B", "quadrupole_coupling_size_MHz": 0.033, "highest_NQR_line_MHz": 0.017}, "F1": {"Vzz_1e21_V_per_m2": 13.8, "asymmetry": 0.0}, "F2": {"Vzz_1e21_V_per_m2": 14.2, "asymmetry": 0.17}}}, "structure": {"cell": {"a": 5.096, "c": 23.097}, "sites": [["Tl", "3a", 0, 0, 0], ["Ag", "3b", 0, 0, 0.5], ["B", "6c", 0, 0, 0.2486], ["F", "6c", 0, 0, 0.3096], ["F", "18f", 0.0345, 0.2757, 0.7711]], "relaxed_in": "r²SCAN", "starting_structure": "a calculated one from the Alexandria database"}, "ground_state": {"method": "r²SCAN", "program": "our DFT code", "energy_above_hull_meV_per_atom": 13, "magnetic_order": "none"}, "repeats": [{"of": "a calculation of field gradients", "report": ["Electric field gradients at B, by VASP in r²SCAN, for the crystal at rest. Vzz is the tensor's principal value of largest size, in 10²¹ V/m², and η its asymmetry. C_Q is the size of eQVzz/h, for ¹¹B, which has spin 3/2 and Q = +40.59 mb. Every atom is held where it was in our DFT code's calculation of the field gradients.", "B: Vzz = +0.051 along c (towards a neighbouring F) and η = 0, so ¹¹B has C_Q = 0.051 MHz and its NQR line at 0.025 MHz.", "Vzz at other sites: Tl +0.26, Ag +0.15, F1 +14.0, F2 +14.4.", "Spin–orbit coupling is left out, which can move the gradients at and beside Tl.", "In our tests in r²SCAN, gradients of under 10²¹ V/m² differed between the two codes by 0.09 × 10²¹ or more at one site in ten.", "The number of sites follows from the structure, which the repeat holds, so it isn't checked."]}], "notes_on_the_results": {"notes": ["By Löwdin's projections, B's p orbital along the axis of Vzz holds 0.51 electrons, and the two across it 0.52 each on average. These counts move charge from anions to cations, so they compare only between sites with like neighbours, and to about 0.03 electron. In our tests an imbalance of under 0.2 electron followed the gradient poorly."]}, "run_times": {"this_property": ["Our DFT code, r²SCAN single point with electric field gradients (12 atoms, 256 k-points): 19 s on 4 vCPUs (Intel Xeon).", "Our DFT code, r²SCAN single point (12 atoms, 256 k-points): 23 s on 4 vCPUs (Intel Xeon).", "Together these used 2.8 vCPU-minutes."]}}